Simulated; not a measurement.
{"film": "amorphous In–Ga–Zn oxide (In:Ga:Zn = 3:2:1)", "defect": "one added H", "method": "Plane-wave PAW DFT in VASP 6.6.1, with the potentials In_d, Ga_d_GW, Zn, O and H, at 450 eV, in a periodic amorphous cell of about 72 metal atoms, made self-consistent at the one k-point (¼, ¼, ¼). Each run begins with a rough one in PBEsol, which in a charged cell gives a BRMIX warning, as it starts from neutral atoms. Every run is a single point at a structure that r²SCAN relaxed in our DFT code, in a cell that a learned potential had quenched. A defect's structure is a minimum from a search about one site. It needn't be the lowest there, nor its charge the stable one. The cell has one defect for about 100 O, and a uniform background cancels any charge. Its O are matched to the perfect film's by the least movement, which also names any vacant site, and a distance from the defect is from the nearest of that site and its H. The O K edge is the absorption of X-rays by one O's 1s electron, in the dipole approximation, as the mean of three polarisations. The cell is made self-consistent, without spin, with a whole 1s electron or half of one taken from that O and from the cell, in the meta-GGA r²SCAN or LAK. With that density held, the empty levels are found at four special k-points. A line's energy is its level, plus the cost in total energy of the whole hole in the same functional, plus one constant for each method, which puts crystalline ZnO's highest peak at 537.6 eV, the median of seven published spectra, which span 1.1 eV. Lines are Gaussians, 1 eV wide at half height, and there are no vibrations or excitations of a second electron. Everything is for 528 to 548 eV. The edge is where the cross-section first reaches 0.25 Mb, the mean energy is weighted by it, and a peak is a maximum that stands out by 3% of the highest. An initial-state shift is the depth of r²SCAN's 1s level with no hole, less the mean in the perfect cell. For that, the levels of the half of the atoms that lie furthest from the defect are aligned with the perfect cell's. The O is the hydroxyl's, or at a vacancy the one within 4 Å whose level the vacancy changes most, up or down. It's compared with the O at the same site of the perfect film. A film's spectrum would be the mean over all its O. The initial-state shifts aren't corrected for the charged defect's periodic images or background. In, Ga and Zn count as bonded to O within 2.65, 2.35 and 2.5 Å, and to H within 2.45, 2.2 and 2.25, and H to O within 1.3.", "film's_making": "The film is modelled by 8 cubic, periodic and stoichiometric cells of 174 atoms, with no surface and no hydrogen of their own. A learned potential cooled each from a melt, at 10 K/ps from 1,900 to 700 K, at no pressure. r²SCAN relaxed the cells to zero pressure, though a cube keeps a shear stress of about 1 GPa, and aged them: it put a vacancy (neutral, and +2) or a proton at each O, or a hydride beside each metal atom, relaxed, undid that and relaxed again, and kept any form that was over 0.04 eV lower with no O–O or metal–metal bond. A wider search can still find lower ones. A sputtered or ALD film isn't made so, and its structure may differ.", "known_errors": "At three sites in r²SCAN with a whole hole, a 3×3×3 mesh in place of the four k-points changed the cross-section by 1% on average, and moved the edge and peaks by at most 0.1 eV, though a faint peak can come or go. No larger cell was tried, and no second code has repeated a spectrum.", "lab_check": "Six measured peaks of crystalline β-Ga₂O₃, In₂O₃ and Mg(OH)₂ were compared with our nearest ones. On the scale that we had fixed beforehand, from the highest peaks of ZnO and MgO, r²SCAN's with a whole hole were 1.0 eV off on average, or 30% of the peaks' spacing, which misses our bar of 15%. That matched different peaks of MgO, so after seeing the spectra we set the scale here on ZnO alone. On it the miss is 0.5 eV (15%) with a whole hole in either functional, which is no fresh test. Half a hole does as well on the oxides, but gives no separate first peak in the hydroxide. The heights weren't checked, and we found no measured spectrum of a film like these or of a defect.", "series": "O K edges: added H atoms in amorphous In–Ga–Zn oxide (In:Ga:Zn = 3:2:1)", "cell": {"name": "cell 2, site 113", "atoms_with_no_defect": "In36 Ga24 Zn12 O102", "side_Å": 13.08, "film's_density_g/cm³": 6.15}, "charge": "+1", "hydrogen_is": "a hydroxyl", "atoms_within_4_Å_of_the_defect_or_described_below,_by_their_numbers_in_this_cell,_xyz_in_Å": "H 174: 0.00 0.00 0.00; O 147: 0.52 0.78 -0.27; O 92: -1.23 -1.13 1.10; O 127: -1.55 -0.47 -1.92; In 14: -0.15 1.39 -2.14; O 128: 0.98 -1.99 -1.31; Ga 53: -2.03 0.45 1.54; In 2: 0.82 2.46 1.01; O 126: -2.72 1.21 0.05; O 104: -0.92 1.73 2.31; In 0: 2.45 -1.84 0.12; O 118: 1.84 -1.39 2.05; In 26: -2.48 -1.84 -0.53; Zn 68: -0.04 -1.44 -2.90; O 75: 3.37 0.05 0.26; In 16: -0.07 -2.20 2.60; O 169: 1.86 1.56 2.60; O 113: 0.10 3.71 -0.60; O 166: 2.61 2.73 -0.23; Ga 37: -3.12 0.77 -2.00; Ga 42: 3.23 0.51 2.02; O 78: 0.36 0.27 -3.84; O 110: -2.02 2.27 -2.54", "about_this_form": ["The film doesn't go back once this defect is undone, so its changes include a lasting rearrangement."], "O": "atom 147", "is": "a hydroxyl's O", "neighbours_(and_how_many_O_each_metal_has)": "In at 2.07 Å (5 O), In at 2.14 Å (6 O); H at 0.976 Å", "from_the_defect_Å": 0.98, "in_the_perfect_film": "Ga at 1.94 Å (4 O), In at 2.13 Å (5 O), In at 2.17 Å (4 O), In at 2.24 Å (6 O)", "moved_from_there_Å": 0.24, "initial-state_shift_in_r²SCAN_eV": 0.37, "of_which_the_change_from_the_perfect_film_eV": -0.3, "absorption_in_the_perfect_film": {"cross-section_in_Mb_at_every_0.5_eV_from_528_eV": {"r²SCAN, whole hole": "0.00 0.00 0.00 0.00 0.00 0.00 0.01 0.05 0.14 0.34 0.65 0.92 0.93 0.83 0.75 0.68 0.72 0.95 1.20 1.30 1.22 0.97 0.74 0.56 0.45 0.39 0.34 0.31 0.28 0.25 0.25 0.28 0.33 0.36 0.37 0.33 0.28 0.27 0.28 0.29 0.30", "r²SCAN, half a hole": "0.00 0.00 0.00 0.00 0.00 0.01 0.03 0.08 0.18 0.38 0.64 0.87 0.92 0.77 0.65 0.64 0.75 0.97 1.28 1.51 1.50 1.37 1.15 0.87 0.66 0.55 0.48 0.42 0.36 0.34 0.35 0.37 0.41 0.44 0.42 0.36 0.33 0.32 0.31 0.32 0.35", "LAK, whole hole": "0.00 0.00 0.00 0.00 0.00 0.00 0.02 0.06 0.15 0.34 0.64 0.88 0.88 0.81 0.76 0.70 0.73 0.92 1.13 1.23 1.17 0.94 0.70 0.54 0.43 0.38 0.34 0.31 0.29 0.26 0.25 0.28 0.32 0.36 0.36 0.32 0.28 0.26 0.27 0.28 0.30"}, "peaks_in_eV_(and_Mb)": {"r²SCAN, whole hole": "533.7 (0.96), 537.5 (1.30), 544.8 (0.37)", "r²SCAN, half a hole": "533.8 (0.93), 537.7 (1.54), 544.6 (0.44)", "LAK, whole hole": "533.7 (0.91), 537.6 (1.23), 544.7 (0.36)"}, "edge_eV": {"r²SCAN, whole hole": 532.31, "r²SCAN, half a hole": 532.2, "LAK, whole hole": 532.3}, "mean_energy_eV": {"r²SCAN, whole hole": 538.34, "r²SCAN, half a hole": 538.64, "LAK, whole hole": 538.33}}, "absorption_with_the_defect": {"cross-section_in_Mb_at_every_0.5_eV_from_528_eV": {"r²SCAN, whole hole": "0.00 0.00 0.00 0.00 0.00 0.00 0.00 0.01 0.03 0.10 0.24 0.40 0.50 0.56 0.61 0.69 0.87 1.06 1.20 1.23 1.22 1.29 1.14 0.91 0.70 0.53 0.47 0.41 0.34 0.31 0.29 0.28 0.31 0.34 0.36 0.38 0.43 0.46 0.43 0.42 0.42", "r²SCAN, half a hole": "0.00 0.00 0.00 0.00 0.00 0.00 0.01 0.02 0.05 0.11 0.24 0.37 0.50 0.59 0.57 0.50 0.44 0.51 0.72 0.94 1.19 1.40 1.47 1.44 1.21 0.96 0.79 0.66 0.55 0.45 0.40 0.40 0.39 0.39 0.40 0.43 0.47 0.48 0.50 0.49 0.50", "LAK, whole hole": "0.00 0.00 0.00 0.00 0.00 0.00 0.00 0.01 0.03 0.08 0.20 0.35 0.45 0.54 0.65 0.79 0.96 1.11 1.20 1.20 1.14 1.20 1.12 0.89 0.71 0.52 0.45 0.41 0.35 0.32 0.29 0.27 0.30 0.33 0.35 0.37 0.41 0.45 0.42 0.40 0.40"}, "peaks_in_eV_(and_Mb)": {"r²SCAN, whole hole": "538.5 (1.29), 546.4 (0.46)", "r²SCAN, half a hole": "534.6 (0.59), 539.2 (1.48)", "LAK, whole hole": "537.3 (1.21), 538.6 (1.20), 546.5 (0.45)"}, "edge_eV": {"r²SCAN, whole hole": 533.03, "r²SCAN, half a hole": 533.04, "LAK, whole hole": 533.15}, "mean_energy_eV": {"r²SCAN, whole hole": 539.33, "r²SCAN, half a hole": 539.93, "LAK, whole hole": 539.31}}, "change_from_the_perfect_film_eV": {"edge": {"r²SCAN, whole hole": 0.71, "r²SCAN, half a hole": 0.84, "LAK, whole hole": 0.86}, "mean energy": {"r²SCAN, whole hole": 0.99, "r²SCAN, half a hole": 1.29, "LAK, whole hole": 0.98}}, "run_times": ["r²SCAN ground state, with core levels and field gradients, in VASP, 2 runs (174 to 175 atoms): 671 to 684 s each on 16 vCPUs (Intel Xeon).", "r²SCAN single point with a core hole, and its absorption at that density, in VASP, 2 runs (174 to 175 atoms): 2,353 to 3,090 s each on 16 vCPUs (AMD EPYC, Intel Xeon).", "r²SCAN single point with half a core hole, and its absorption at that density, in VASP, 2 runs (174 to 175 atoms): 2,639 to 2,658 s each on 16 vCPUs (AMD EPYC, Intel Xeon).", "LAK single point with a core hole, and its absorption at that density, in VASP, 2 runs (174 to 175 atoms): 2,333 to 2,394 s each on 16 vCPUs (AMD EPYC).", "LAK ground state, with core levels and field gradients, in VASP, 2 runs (174 to 175 atoms): 831 to 1,188 s each on 16 vCPUs (AMD EPYC, Intel Xeon)."]}